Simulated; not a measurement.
{"formula": "EuHfF7", "space_group": "P2_1", "property": "band gap", "method": {"name": "HSE06, without phonons or spin–orbit coupling", "program": "dft", "known_error": "We have no test on trivalent europium, whose empty 4f level may set the gap, and in our tests on three chalcogenides of divalent europium, whose gaps start from 4f levels, HSE06 was 1 to 1.5 eV narrower than the measured gap."}, "notes": ["The least direct gap is taken within one spin.", "Spin–orbit coupling, which is left out, splits a partly filled f shell, and may change this gap markedly.", "Coordinates of k are in the reciprocal axes of the conventional cell.", "The remaining notes are on the crystal's structure and ground state.", "r²SCAN puts Eu's filled 4f levels too high, which narrows the gap of a compound of divalent Eu or closes it, and its volume can be 5% too small. It also binds trivalent Eu too weakly, by about 0.6 eV for each Eu atom beyond its usual error, in our test against measurement.", "r²SCAN can choose the wrong magnetic order, or give one to a crystal that really has none."], "caution": "The crystal's structure or ground state is in some doubt; see the notes after the results.", "structure": {"cell": {"a": 6.154, "b": 5.775, "c": 8.298, "beta": 102.7}, "sites": [["Eu", "2a", 0.154, 0, 0.1878], ["Hf", "2a", 0.3142, 0.9901, 0.7254], ["F", "2a", 0.0494, 0.3125, 0.0269], ["F", "2a", 0.0703, 0.2234, 0.7132], ["F", "2a", 0.1025, 0.7216, 0.7068], ["F", "2a", 0.2649, 0.0002, 0.4795], ["F", "2a", 0.3596, 0.9855, 0.9713], ["F", "2a", 0.4483, 0.2512, 0.2661], ["F", "2a", 0.4409, 0.7258, 0.2565]], "relaxed_in": "r²SCAN", "starting_structure": "a calculated one from the Materials Project"}, "values": {"band_gap_eV": 5.11, "gap_type": "indirect, but nearly direct", "valence_top_at": "zone-boundary point k = (0.5, 0, −0.5)", "conduction_bottom_at": "Γ", "least_direct_gap_eV": 5.12, "least_direct_gap_at": "Γ", "band_gap_with_spin_orbit_eV": null}, "ground_state": {"method": "r²SCAN", "program": "dft", "energy_above_hull_meV_per_atom": 18, "band_gap_eV": 0.9, "band_gap_with_spin_orbit_eV": 0.77, "magnetic_order": "ferromagnetic", "kind_of_order_is_decided_in_this_method": false}, "notes_on_the_results": {"notes": ["Both edges belong to the majority spin.", "HSE06 with spin–orbit coupling isn't set up here for magnets. The change that the coupling makes in r²SCAN would leave a gap of 4.98 eV, but what it does to this partly filled shell there needn't hold in HSE06.", "The remaining notes are on the crystal's structure and ground state.", "Its Eu has a moment of about 6 μB, which marks it as trivalent, or nearly so. The real trivalent ion has no moment in its ground state, since its orbital moment, which is left out here, cancels its spin. r²SCAN also puts its one empty majority-spin 4f level at or just above the Fermi level, which closes any real gap or makes it far too narrow.", "The magnetic order is undecided, since the lowest states are too close to rank with confidence."]}, "run_times": {"this_property": ["HSE06 single point with band energies (18 atoms, 24 k-points, bands at 4 k-points, spin-polarised): 3.3 min on 16 vCPUs (Intel Xeon)."]}}